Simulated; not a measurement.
{"defect": "a vacancy of O", "passivant": "H and F", "place": "0.8 Å into the Si from interface 1, Si(001) under SiO₂", "stack": "SiO₂ on Si(001) (model 2)", "series": ["the passivants of one O vacancy (at O238, a vacancy of O) in a stack of SiO₂ on Si(001) (model 2), by the passivant"], "model": "The clean cell has 257 atoms and is 12.2 × 12.2 Å in the plane. It repeats 18 Å of Si and 12 Å of amorphous SiO₂, with no vacuum. In the plane the Si has r²SCAN's lattice constant (a = 5.444 Å). The film is one small, fully bonded network of about 2.2 g/cm³, which stands in for the glass. The channel's atoms with one, two and three bonds to O number 5, 4 and 3 at interface 1, and 3, 4 and 5 at interface 2. The cell is one of 48 networks that were annealed by switching bonds under a model of springs, with six H atoms on chosen sorts of site. The learned potential PET-MAD relaxed the lowest, and r²SCAN chose among eight for a low energy, a clean gap, a small field in the channel and a usual density. The cell was aged until 47 anneals and pushes with PET-MAD proposed nothing that r²SCAN put 0.01 eV lower. r²SCAN then relaxed its atoms and its period. A real interface has many local structures, and this is only one.", "method": "Plane-wave PAW DFT in our DFT code, with waves that fade out about a cutoff of 510 eV and end at 561, the one k-point (¼, ¼, ¼) and 0.01 eV of Gaussian smearing. The meta-GGA r²SCAN and the screened hybrid HSE06 each relaxed all the atoms, at a fixed lattice. The learned potential PET-MAD, which knows no charge, relaxed 46 starts of the bare defect and 54 with the passivant, and proposed their forms. Rough neutral single points, and then the relaxed states' orbitals, suggested which charges could be stable with the Fermi level between about -1.6 and 2.7 eV on HSE06's scale below. No charge past ±4 was tried, nor past ±2 in a cell that differs from the clean one only by an O atom or an added H. r²SCAN relaxed the likeliest forms, and any that were built by rule, with the charge +2, +1, 0, −1 or −2 when bare and +2, +1, 0, −1 or −2 with the passivant. In each charge that the bare defect or the passivated one held, it also relaxed any new form among the lowest two that another learned potential found from those forms and 32 or more distortions. For the bare and the passivated defect that search had two rounds, whose starts and forms are counted together, repeats included. The second had more and other distortions, and handed up to twice as many forms to r²SCAN. HSE06 relaxed the lowest of them, and further starts. Each charge's lowest state was then solved again with a free spin and a search for lower electronic states. A charge counts only if it stays at the defect, and its periodic images are removed by this study's own solution of Komsa and Pasquarello's model for layered dielectrics. The single points are only of the charges that HSE06 holds. So small a cell can't show a shallow level. A layer's band edges are calculated apart, in the same functional on a k-mesh, and lined up by the potential at its inner atoms. They are the bulk material's, and lack a thin layer's confinement, though a monolayer's are those of the lone sheet. A crystal's have r²SCAN's shift from spin–orbit coupling, which nothing else has, and a glass's lie in the tails of its bands. No energy has vibrations or temperature.", "known_errors": "Against 10 measured activation energies of H₂'s reaction with dangling bonds and of the H's loss, with zero-point terms, HSE06 was 0.35 eV off on average (16% of their size). That missed our marks, but beat predicting no change between like cases. The others' mean misses were: HISS 0.36 eV (17%), r²SCAN 0.39 eV (18%). At the Si and Ge of a channel, its barriers counted from H₂ in the gas were on average 0.33 eV too low (21%), and its energies to free an H atom 0.48 eV too high (18%). Some of the measured barriers count from H₂ dissolved in the oxide, which could move that first error by 0.1 eV (6%) either way. Those are all in Si, SiGe, SiC or SiO₂, and no other material's, passivant's or step's energy was checked. r²SCAN's anharmonic X–H stretches were on average 2.6% from 12 measured ones, some of them on free surfaces. That failed our check, as it did no better between like cases than predicting no change. Against 10 measured levels of dangling bonds at Si and SiC under SiO₂, HSE06 was 0.58 eV off on average (28% of the gap). That failed our check, as it did no better between like cases than predicting no change. On Si its +1/0 levels were on average 0.31 eV too low (28%), and its 0/−1 levels 0.13 eV too high (12%). On SiC those of a C adatom over a second-layer C, which may not be the measured centre, were 2.01 eV too high (62%). Against 46 measured levels of main-group defects in bulk crystals, placed in the middle of such stacks' channels, HSE06 gave a value for 43, and was 0.13 eV off on average (7% of the gap). That missed our marks, but beat predicting no change between like cases. Against 24 measured levels of transition metals placed likewise, HSE06 was 0.18 eV off on average (13% of the gap). That passed our check. Against 9 measured levels in insulators, which are less surely assigned, HSE06 gave a value for 7, and was 0.54 eV off on average (8% of the insulator's calculated gap), mostly too low. That missed our marks, but beat predicting no change between like cases. Against 36 measured valence offsets at insulators, HSE06 was 0.73 eV off on average (36% of their size), mostly too low. That missed our marks, but beat predicting no change between like cases. HSE06's isotropic hyperfine couplings were a median of 22% from 9 measured ones. That missed our marks, but beat predicting no change between like cases. This stack's HSE06 barrier for holes from Si into amorphous SiO₂, as a mean over its interfaces, is 0.73 eV (16%) under the median of 4 laboratories' measurements. This stack's HSE06 barrier for electrons from the valence edge of Si into amorphous SiO₂, as a mean over its interfaces, is 0.51 eV (12%) under the median of 2 laboratories' measurements. A 4×4 k-mesh moved r²SCAN's formation energies of seven defects by up to 0.03 eV (about 1%) in a stack on Si that is 12 Å wide, and a Si vacancy's by 0.18 eV (about 5%) in one of 11 Å. The search for forms had one round unless the method says two, and it can miss a lower one, above all in a glass. After one round, a harder search put some charge over 0.1 eV lower in r²SCAN in 18 of 70 random defects, by 0.55 eV on average (19% of those formation energies) and up to 1.3. After two, a third round did so in 8 of 50 others, by 0.47 eV on average (23% of those formation energies) and up to 1.0. A state with fewer than two unpaired electrons had our DFT code's light search for lower electronic states, and its standard one lowered none of 180 such states. In 139 defects, VASP's r²SCAN levels on the same structures differed by 0.02 eV on average (0.8% of the first layer's HSE06 gap). In 73 cases drawn at random, a wider search from another seed found a passivated form over 0.1 eV lower in r²SCAN for 21, by up to 3.44 eV (74% of its binding energy). In 69 cases, VASP's r²SCAN binding energy on the same structures differed by 0.03 eV on average (0.5%).", "notes": ["Bare: Other charges were tried only in r²SCAN, which gave none that HSE06 took up. This cell can't show a shallow level.", "With the passivant: None of the other charges that were tried gave HSE06 a deep level in that range. This cell can't show a shallow level."], "conventions": "Edges, levels and orbitals count from each functional's own valence edge of Si, where that layer comes nearest to the bare defect. A built-in field makes that edge vary with depth, which moves any energy that changes the charge. A binding energy is what it takes to remove the passivant, and a reaction energy is negative where passivation gives energy off. An energy at an edge or at mid-gap has the Fermi level there in Si, and each defect in its lowest held charge. Atoms keep their numbers in the clean stack, added ones follow those, and z runs across the layers. Each near atom is at its periodic image nearest the defect, so a bond may cross the cell's edge. An IAO charge is an atom's charge in our DFT code's intrinsic atomic orbitals.", "band_edges_eV": {"HSE06": {"Si": {"valence": 0.0, "conduction": 1.13}, "amorphous SiO₂": {"valence": -3.76, "conduction": 3.71}}, "HISS": {"Si": {"valence": 0.0, "conduction": 1.41}, "amorphous SiO₂": {"valence": -4.24, "conduction": 4.3}}, "TASK": {"Si": {"valence": 0.0, "conduction": 1.0}, "amorphous SiO₂": {"valence": -3.48, "conduction": 5.02}}, "r²SCAN": {"Si": {"valence": 0.0, "conduction": 0.76}, "amorphous SiO₂": {"valence": -3.16, "conduction": 3.2}}, "G₀W₀ from HSE06, in the bulk crystal, on HSE06's scale, with no like correction to the defect's levels": {"known_error": "G₀W₀'s edges aren't shown to be better than the hybrids'. It has no vertex terms or vibrations, its gap of Si is 1.41 eV, or 26% over the 1.12 measured at room temperature, and a start from r²SCAN made seven crystals' gaps 6 to 15% narrower.", "Si": {"valence": -0.55, "conduction": 0.86}}}, "binding_energy_eV": {"against a free H atom and a free F atom": {"with both in charge 0": {"HSE06": 6.61, "HISS": 6.8, "r²SCAN": 6.99}, "at the valence edge": {"HSE06": 6.61, "HISS": 6.8, "r²SCAN": 6.99}, "at mid-gap": {"HSE06": 6.61, "HISS": 6.8, "r²SCAN": 6.99}, "at the conduction edge": {"HSE06": 6.61, "HISS": 6.8, "r²SCAN": 6.99}}}, "reaction_energy_at_mid-gap_eV": {"exchanging atoms with H₂ molecules and F₂ molecules": {"HSE06": -3.57, "HISS": -3.89, "r²SCAN": -3.8}, "from HF": {"HSE06": -0.67, "HISS": -0.85, "r²SCAN": -0.99}}, "effect on the gap of Si": {"bare, it is neutral across the gap; with the passivant, it is neutral across the gap": ["HSE06", "HISS", "r²SCAN"]}, "lowest_held_charges_as_the_Fermi_level_rises_through_that_gap": {"bare": {"HSE06": ["0"], "HISS": ["0"], "TASK": ["0"], "r²SCAN": ["0"]}, "passivated": {"HSE06": ["0"], "HISS": ["0"], "r²SCAN": ["0"]}}, "charge_transition_levels_eV": {"bare": "No deep level was found.", "passivated": "No deep level was found."}, "agreement_of_the_functionals": {"spread_of_the_binding_energy_at_mid-gap": "0.38 eV, or 6% of HSE06's binding energy", "all_give_the_reaction_with_the_elements_one_sign": true, "all_give_one_effect_on_the_gap": true}, "bare_at_mid-gap_in_HSE06": [{"charge": "0", "net_spin_moment_mu_B": 0, "atoms": [{"atom": "Si5", "bonds_angstrom": {"O226": 1.641, "Si111": 2.443, "Si128": 2.445, "Si120": 2.478}, "bond_angles_degrees": [98.3, 110.1, 110.7, 111.8, 112.5, 112.8], "iao_charge": 0.57, "iao_charge_in_the_clean_stack": 1.03}, {"atom": "Si128", "bonds_angstrom": {"Si131": 2.334, "Si119": 2.346, "Si114": 2.385, "Si5": 2.445}, "bond_angles_degrees": [94.9, 98.4, 105.4, 108.9, 113.0, 136.3], "iao_charge": -0.15, "iao_charge_in_the_clean_stack": 0.49}], "distances_across_the_defect_angstrom": {"Si5–Si128": 2.45}, "new_bonds_angstrom": {"Si5–Si128": 2.45}, "largest_move_of_a_host_atom_angstrom": {"within 5 Å": 0.74, "beyond": 0.49}, "included_correction_for_periodic_images_eV": 0.0}], "passivated_in_HSE06": [{"charge": "0", "net_spin_moment_mu_B": 0, "atoms": [{"atom": "H258", "bonds_angstrom": {"Si128": 1.494}, "iao_charge": -0.07}, {"atom": "F259", "bonds_angstrom": {"Si5": 1.631}, "iao_charge": -0.56}, {"atom": "Si5", "bonds_angstrom": {"O226": 1.631, "F259": 1.631, "Si120": 2.406, "Si111": 2.41}, "bond_angles_degrees": [90.1, 99.5, 101.8, 115.5, 116.5, 123.5], "iao_charge": 1.01, "iao_charge_in_the_clean_stack": 1.03}, {"atom": "Si128", "bonds_angstrom": {"H258": 1.494, "Si131": 2.307, "Si119": 2.345, "Si114": 2.349}, "bond_angles_degrees": [102.8, 107.3, 109.0, 109.6, 112.1, 115.6], "iao_charge": -0.01, "iao_charge_in_the_clean_stack": 0.49}], "distances_across_the_defect_angstrom": {"Si5–Si128": 3.87}, "new_bonds_angstrom": {"Si5–F259": 1.63, "Si128–H258": 1.49}, "largest_move_of_a_host_atom_angstrom": {"within 5 Å": 0.79, "beyond": 0.12}, "included_correction_for_periodic_images_eV": 0.0, "near_atoms_angstrom": {"Si5": [-0.6, 0.96, -0.46], "O226": [-0.63, 0.72, 1.15], "H258": [0.61, -1.35, 0.37], "Si111": [1.56, 1.29, -1.47], "F259": [-0.9, 2.56, -0.56], "Si128": [1.01, -2.56, -0.41], "Si120": [-2.51, 0.12, -1.67], "Si153": [-1.62, 1.47, 2.19], "Si119": [-0.86, -3.38, -1.57], "Si114": [2.89, -2.07, -1.73], "O211": [-1.87, 3.01, 1.81], "Si101": [0.97, 3.31, -2.67], "Si107": [-2.77, 2.17, -2.82], "Si131": [1.84, -4.1, 1.1], "O191": [0.88, -4.15, 2.4], "Si100": [-0.85, 2.69, -4.11], "O221": [3.27, -3.49, 1.59], "Si157": [-1.33, 4.52, 1.96], "Si117": [-3.37, 3.95, -1.3], "Si112": [0.32, 5.29, -1.42], "Si147": [-1.73, 5.36, -0.19]}}], "hydrogen's_vibrations_in_r²SCAN": {"charge": "0", "stretches_with_only_that_bond's_atoms_moving_per_cm": [{"bond": "Si128–H258", "length_angstrom": 1.495, "with_H": {"harmonic": 2154, "anharmonic_fundamental": 2089}, "with_D": {"harmonic": 1550, "anharmonic_fundamental": 1516}}]}, "higher_forms_with_the_passivant": {"charge 0": {"r²SCAN": [{"eV_higher": 0.25, "net_spin_moment_mu_B": 0, "new_bonds_angstrom": {"Si5–H258": 1.5, "Si128–F259": 1.63}}, {"eV_higher": 0.42, "net_spin_moment_mu_B": 0, "new_bonds_angstrom": {"Si5–H258": 1.49, "Si128–F259": 1.64}}, {"eV_higher": 1.99, "net_spin_moment_mu_B": 0, "new_bonds_angstrom": {"Si5–F259": 1.67, "O226–H258": 0.98}}]}}, "charges_tried_and_not_held_with_the_passivant": {"r²SCAN": {"+2": "a hole lay in the stack's own filled states, wholly or in part", "+1": "a hole lay in the stack's own filled states, wholly or in part", "−2": "an electron lay in the stack's own empty states, wholly or in part"}}, "run_times": ["r²SCAN relaxation in our DFT code, 13 runs (256 to 257 atoms): 65 to 368 s each on 16 vCPUs (AMD EPYC).", "search of the defect's forms with the learned potential PET-MAD, 4 runs (256 to 258 atoms): 298 to 521 s each on 16 vCPUs (AMD EPYC).", "r²SCAN single point with a search for lower states in our DFT code, 2 runs (256 to 257 atoms): 113 to 127 s each on 16 vCPUs (AMD EPYC).", "r²SCAN rough single points on the proposed forms in our DFT code, 6 runs (256 to 258 atoms): 33 to 294 s each on 16 vCPUs (AMD EPYC, AMD EPYC 9755, Intel Xeon).", "relaxations with a learned potential, and not DFT, 6 runs (256 to 258 atoms): 6 to 26 s each on one shared H100.", "HSE06 relaxation in our DFT code (257 atoms): 22 s on one H200.", "HSE06 single point with a search for lower states in our DFT code (257 atoms): 37 s on one H200.", "HSE06 relaxation in our DFT code (256 atoms): 215 s on 16 vCPUs (AMD EPYC).", "HSE06 single point with a search for lower states in our DFT code (256 atoms): 448 s on 32 vCPUs (AMD EPYC).", "HISS single point with a search for lower states in our DFT code (256 atoms): 455 s on 32 vCPUs (AMD EPYC).", "HISS single point with a search for lower states in our DFT code (257 atoms): 46 s on one H200.", "TASK single point with a search for lower states in our DFT code, 2 runs (256 to 257 atoms): 110 to 122 s each on 16 vCPUs (AMD EPYC).", "r²SCAN relaxation in our DFT code, 22 runs (258 atoms): 10 to 20 s each on one H100.", "r²SCAN single point with a search for lower states in our DFT code, 3 runs (258 atoms): 11 to 30 s each on one H100.", "HSE06 relaxation in our DFT code, 2 runs (258 atoms): 15 to 25 s each on one H100.", "HSE06 single point with a search for lower states in our DFT code (258 atoms): 35 s on one H100.", "HISS single point with a search for lower states in our DFT code (258 atoms): 49 s on one H100.", "r²SCAN displacements of hydrogen in our DFT code (258 atoms): 332 s on 16 vCPUs (AMD EPYC 9755)."]}